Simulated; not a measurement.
{"formula": "Cd2P3Cl", "space_group": "C2/c", "property": "band gap", "method": {"name": "HSE06, without phonons or spin–orbit coupling, but for the values that name the coupling", "program": "dft", "known_error": "In our tests on 150 semiconductors to which it gave 1 to 4 eV, HSE06 missed the measured gap by 0.3 eV on average, and was up to about 1 eV too narrow in ionic ones."}, "notes": ["HSE06's band edges were sought on its k-mesh, at points where the ground state's bands lie at or near their edges, and where its own levels pointed to a narrower gap. So a place that symmetry doesn't fix is usually taken from those bands, and is only rough.", "Coordinates of k are in the reciprocal axes of the conventional cell."], "values": {"band_gap_eV": 1.91, "gap_type": "indirect", "valence_top_at": "near k = (0.73, 0, −0.23)", "conduction_bottom_at": "near k = (0, 0.56, 0)", "least_direct_gap_eV": 2.36, "least_direct_gap_at": "zone-boundary point k = (0, 1, 0)", "band_gap_with_spin_orbit_eV": 1.91}, "measured": ["Measured: band gap 1.87 eV (powder)."], "structure": {"cell": {"a": 8.027, "b": 9.055, "c": 7.6, "beta": 100.57}, "sites": [["Cd", "8f", 0.2433, 0.1513, 0.2867], ["P", "4e", 0, 0.8038, 0.25], ["P", "8f", 0.1159, 0.0463, 0.9653], ["Cl", "4e", 0, 0.3634, 0.25]], "relaxed_in": "r²SCAN", "starting_structure": "a measured one from the Crystallography Open Database"}, "ground_state": {"method": "r²SCAN", "program": "dft", "energy_above_hull_meV_per_atom": 2, "band_gap_eV": 1.48, "magnetic_order": "none"}, "notes_on_the_results": {"notes": ["Spin–orbit coupling doesn't change the gap in r²SCAN on this structure, and so is taken not to change HSE06's.", "The remaining notes are on the crystal's structure and ground state.", "The crystal's relaxation began in space group Cc with 12 atoms in the primitive cell, and ended within 0.03 Å of the higher symmetry of space group C2/c."]}, "run_times": {"this_property": ["HSE06 single point with band energies (12 atoms, 63 k-points, bands at 5 k-points): 53 s on 16 vCPUs (AMD EPYC).", "r²SCAN+SOC single point with band energies (12 atoms, 36 k-points, with a search for the band edges over many further k-points): 18 s on 16 vCPUs (AMD EPYC).", "Together these used 19 vCPU-minutes.", "Of these, the runs added for a study of the band edges with spin–orbit coupling (methods run: r²SCAN+SOC) used 4.8 vCPU-minutes.", "A calculation may also rest on runs that weren't added for it."]}}